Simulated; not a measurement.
{"formula": "Ni3S4", "space_group": "Fd-3m", "property": "surface energy and work function", "of": {"face": "(1 1 1)", "terminations": ["Ni, with Ni at 0.68 Å and 3 S at 1.40 Å beneath it as cut", "Ni, with 3 S at 0.72 Å beneath it as cut"]}, "method": {"name": "r²SCAN on a slab", "program": "dft", "known_error": "In our r²SCAN tests on four faces of Fe and Ni, work functions were 0.25 to 1.0 eV too low, and Fe's mean surface energy matched measurement; other magnets' are untested."}, "notes": ["The slab was started in the crystal's magnetic order, and no other was tried at the face.", "The surface stress is rough: in our test on one face of a metal, it went from 0.8 to 1.9 N/m with the mesh and the thickness.", "The moments are sizes, for each element's outermost atoms, however deep those lie. Each is within a sphere whose radius is about 0.4 of its atom's shortest bond, so a change in that bond at the face changes the value by that alone.", "The cut breaks 13.0 Ni–S (2.17 to 2.28 Å) bonds per nm², for the two new faces together.", "The slab's two sides differ, so its energy and stress are their means, and any pair of numbers is in the order of the terminations.", "The slab is bare and stoichiometric. A learned potential (PET-OMat) chose its cut and starting positions, from which r²SCAN relaxed it, with its middle held. A reconstruction may have been missed, and no other thickness was tried.", "The remaining notes are on the crystal's structure and ground state.", "Without a U, r²SCAN can turn an insulating sulfide or selenide with moments into a metal, as r²SCAN did GaV₄S₈ in our tests, though most such metals had no gap in HSE06 either."], "caution": "Some of these results are doubtful; see the notes after them.", "structure": {"origin_choice": 2, "cell": {"a": 9.42}, "sites": [["Ni", "8a", 0.125, 0.125, 0.125], ["Ni", "16d", 0.5, 0.5, 0.5], ["S", "32e", 0.2582, 0.2582, 0.2582]], "relaxed_in": "r²SCAN", "starting_structure": "a measured one from the Crystallography Open Database", "slab": {"atoms": 28, "thickness_A": 10.9, "surface_cell": {"a": 6.66, "b": 6.66, "gamma": 120.0}}}, "values": {"mean_surface_energy_J_per_m2": 0.89, "work_function_eV": [4.36, 5.92], "mean_tensile_surface_stress_averaged_over_directions_N_per_m": -0.4, "outer_atoms_move_out_from_slab_middle_A": [{"Ni": -0.27}, {"Ni": -1.54}], "moment_within_spheres_of_topmost_atoms_μB": [{"Ni": 0.69}, {"Ni": 1.01}], "their_moment_within_spheres_in_the_crystal_μB": [{"Ni": 0.41}, {"Ni": 0.47}]}, "ground_state": {"method": "r²SCAN", "program": "dft", "energy_above_hull_meV_per_atom": 0, "magnetic_order": "ferrimagnetic"}, "notes_on_the_results": {"notes": ["Relaxing moves Ni atoms by up to 1.5 Å, so the values are of a face that has rearranged, and may no longer end as it was cut.", "Another cut of this face gives 0.99 J/m².", "The remaining notes are on the crystal's structure and ground state.", "DFT often gives a metal weak moments that the real one lacks, so this one's may not be real."]}, "run_times": {"this_property": ["The learned potential PET-OMat, first guess at the structure, which DFT may not use (14 atoms): 10 s on 4 vCPUs (Intel Xeon).", "The learned potential PET-OMat, screening and relaxations of candidate slabs, 4 runs: from 45 s (at most 96 atoms, 1 face) to 4.3 min (at most 96 atoms, 7 faces) on 16 vCPUs (AMD EPYC), summing to 8.4 min.", "r²SCAN relaxation in a fixed cell, 5 runs (spin-polarised, cell with vacuum): from 87 s (28 atoms, 36 k-points, 5 steps) to 12 min (56 atoms, 24 k-points, 7 steps) on 16 vCPUs (AMD EPYC), summing to 26 min.", "r²SCAN single point, 10 runs (spin-polarised): from 62 s (14 atoms, 972 k-points) to 8.4 min (84 atoms, 45 k-points, cell with vacuum) on 16 vCPUs (AMD EPYC), summing to 40 min.", "Together these used 20 vCPU-hours.", "These runs were for 5 cuts of its faces together."]}}